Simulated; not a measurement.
{"formula": "CrOCl", "space_group": "Pmmn", "property": "electric field gradients and quadrupole couplings", "method": {"name": "r²SCAN+U+rVV10 (U = 1 eV on Cr)", "program": "dft", "known_error": "In our tests on 74 crystals, none a known magnet or with a U, 83 quadrupole couplings lay typically 10% from the measured ones, but small ones can be far off, and in four salts with nearly degenerate d orbitals Fe's Mössbauer splittings were mostly 1.6 to 3 times too large."}, "notes": ["The gradients are for atoms at rest. Vzz is the tensor's principal value of largest size. A coupling is the size of eQVzz/h, for the isotope's tabulated quadrupole moment Q (Stone, IAEA, INDC(NDS)-0833, 2021).", "The gradients are those of the magnetic state, whose order, uneven filling of the orbitals or slight distortion can give a site a gradient or an asymmetry that the structure's symmetry forbids. Where it makes a site's atoms differ, the largest is given. An NQR line leaves out the hyperfine field of that order, which would split it.", "The remaining notes are on the crystal's structure and ground state.", "In our tests on oxides, the gap in r²SCAN with a U missed measured ones by 0.5 eV on average, and was about as often too wide as too narrow.", "r²SCAN+U+rVV10 can choose the wrong magnetic order, or give one to a crystal that really has none."], "caution": "The crystal's structure or ground state is in some doubt; see the notes after the results.", "values": {"sites": {"Cr": {"Vzz_1e21_V_per_m2": -2.14, "asymmetry": 0.19, "isotope": "53Cr", "quadrupole_coupling_size_MHz": 7.76, "highest_NQR_line_MHz": 3.9}, "O": {"Vzz_1e21_V_per_m2": -2.14, "asymmetry": 0.47, "isotope": "17O", "quadrupole_coupling_size_MHz": 1.32, "highest_NQR_line_MHz": 0.382}, "Cl": {"Vzz_1e21_V_per_m2": -10.5, "asymmetry": 0.03, "Vzz_axis": "along b", "isotope": "35Cl", "quadrupole_coupling_size_MHz": 20.8, "highest_NQR_line_MHz": 10.4}}}, "structure": {"origin_choice": 2, "cell": {"a": 3.19, "b": 3.858, "c": 7.706}, "sites": [["Cr", "2a", 0.25, 0.25, 0.1091], ["O", "2b", 0.25, 0.75, 0.0538], ["Cl", "2b", 0.25, 0.75, 0.6713]], "relaxed_in": "r²SCAN+U+rVV10 (U = 1 eV on Cr)", "starting_structure": "a calculated one from the Materials Project"}, "ground_state": {"method": "r²SCAN+U+rVV10", "program": "dft", "energy_above_hull_meV_per_atom": 24, "magnetic_order": "ferromagnetic", "kind_of_order_is_decided_in_this_method": false}, "notes_on_the_results": {"notes": ["By Löwdin's projections, Cl's p orbital along the axis of Vzz holds 1.93 electrons, and the two across it 1.74 each on average. These counts move charge from anions to cations, so they compare only between sites with like neighbours, and to about 0.03 electron. In our tests an imbalance of under 0.2 electron followed the gradient poorly.", "The remaining notes are on the crystal's structure and ground state.", "The magnetic order is undecided, since the lowest states are too close to rank with confidence.", "The gap depends on the order: in r²SCAN+U+rVV10 and on the same k-points, another state, with opposed spins and no net moment, has a gap that is 0.10 eV wider."]}, "run_times": {"this_property": ["r²SCAN+U+rVV10 single point with electric field gradients (6 atoms, 448 k-points, spin-polarised): 29 s on 4 vCPUs (AMD EPYC).", "r²SCAN+U+rVV10 single point (6 atoms, 448 k-points, spin-polarised): 34 s on 4 vCPUs (AMD EPYC).", "Together these used 4.2 vCPU-minutes."]}}